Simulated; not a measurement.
{"formula": "MgGeN2", "space_group": "I-42d", "property": "point defect", "of": {"defect": "O on N's site"}, "method": {"name": "HSE06 supercell at one k-point, with the atoms held where r²SCAN left them after a search in PBEsol, and corrected for its size", "program": "VASP 6.6.1, with our DFT code for the band gap and the permittivities, and pydefect 0.10.1 for the correction"}, "notes": ["Charges from +1 to −1 were calculated, in a supercell of 80 atoms whose images lie 9.8 Å apart. There, at one mean-value k-point, away from Γ, VASP relaxed eleven defect structures with PBEsol, and then, with r²SCAN, the best at each charge that the defect held. A relaxation stops, often at its first step in the second functional, once it is predicted to gain under 4 meV more in the first or 8 meV in the second, and that gain is counted. One that runs out of steps may have up to 50 meV left. The size correction (after Kumagai and Oba) uses a static permittivity of 8.3 to 9.7 by axis.", "Only the nearest neighbours are listed, so longer bonds may be left out.", "The remaining notes are on the crystal's structure and ground state.", "The gap in r²SCAN is typically 20 to 30% too narrow, by our tests."], "caution": "Some of these results are doubtful; see the notes after them.", "values": {"host_band_gap_eV": 3.96, "stable_charges": null, "transition_levels": [{"charges": "+1/-1", "above_valence_band_eV": null, "below_conduction_band_eV": null}]}, "structure": {"cell": {"a": 4.681, "c": 8.559}, "sites": [["Mg", "4a", 0, 0, 0], ["Ge", "4b", 0, 0, 0.5], ["N", "8d", 0.2889, 0.25, 0.125]], "relaxed_in": "r²SCAN", "starting_structure": "a calculated one from the Alexandria database"}, "ground_state": {"method": "r²SCAN", "program": "our DFT code", "energy_above_hull_meV_per_atom": 27, "magnetic_order": "none"}, "notes_on_the_results": {"notes": ["VASP then ran HSE06 on four of the defect's structures and on the perfect cell, with the atoms held. Those are the states that were stable in r²SCAN or might become so, and the hybrid hasn't tested any other charge. The valence-band top is the perfect cell's highest level, moved by r²SCAN's step from its k-point to the true top, and the gap of 4.0 eV is HSE06's by our DFT code.", "As the Fermi level rises through the gap, the defect's charge seems to go from +1 to −1. (+1/−1) isn't settled: at a charge of 0, the study in r²SCAN, with self-interaction taken out, traps its electron, and the hybrid binds it less than that study does, and by under 0.6 eV if at all, on a structure from that study. Whatever that state's energy, the charges +1 and −1 cross 3.84 eV above the valence-band top and 0.12 eV below the conduction-band bottom, so the donor level is at least that deep. The charge of −1 may not be stable at all, since the state at a charge of 0 may lie lower.", "Counting from the valence-band top, the study from r²SCAN's energies, in the same gap, has (+1/0) at 3.48 eV. That study's energy at a charge of 0 isn't plain r²SCAN's, whose self-interaction tends to spread a carrier. The trapped electron's energy is taken from its orbital, as calculated in the same structure without that carrier. Not all of that study's levels are settled.", "At a charge of +1, it has 2 Ge at 1.96 Å and 2 Mg at 2.10 Å, where N had 2 Ge at 1.87 Å and 2 Mg at 2.08 Å. At a charge of −1, it has 1 Ge at 1.77 Å and 2 Mg at 1.91 to 1.96 Å, where N had 2 Ge at 1.87 Å and 2 Mg at 2.08 Å (of which 1 Ge is now 2.73 Å away), and lies 0.9 Å off the site.", "With self-interaction taken out, the study in r²SCAN traps an electron 0.48 eV from the conduction-band bottom, at a charge of 0. Methods can differ by half an eV or more on such a carrier, even on one structure.", "These further numbers aren't settled. A state at a charge of 0 isn't counted, since a carrier is bound less than in r²SCAN with its self-interaction taken out. If it is counted, then by HSE06's own states, at +1, 0 and −1, (+1/0) lies 0.00 eV inside the conduction band.", "No starting structure put a second electron into the first one's distortion, so a state with two may lie lower than any here, which would deepen its level or add one.", "HSE06 often makes so wide a gap too narrow, by a few tenths of an eV or, in the widest, by over 2 eV, so levels may lie further from one edge or both than is given, and one just inside the true gap may be missed.", "The remaining notes are on the crystal's structure and ground state.", "The crystal lies 27 meV per atom above another structure of this formula, one from the Materials Project in space group Pna2_1."], "on_the_method": {"known_error": "Twenty donors' levels were 0.13 eV from measured ones on average, but the eight deeper than 0.1 eV were 0.3 off and the worst 1.2."}}, "run_times": {"this_property": ["Our DFT code, r²SCAN single point (8 atoms, 5×5×5 k-mesh): 5 s on 4 vCPUs (AMD EPYC).", "Our DFT code, HSE06 single point with band energies (8 atoms, 75 k-points, bands at 2 k-points): 18 s on 16 vCPUs (AMD EPYC).", "Our DFT code, r²SCAN single point with band energies (8 atoms, 6×6×6 k-mesh, bands at 4 k-points): 6 s on 4 vCPUs (AMD EPYC).", "Our DFT code, r²SCAN DFPT Γ-point phonons, permittivity and Born charges with their ground state (8 atoms, 5×5×5 k-mesh, further k-points of its own for the field's response): 35 s on 4 vCPUs (AMD EPYC).", "pydefect, finite-size charge corrections, 16 runs: 2 to 3 s each on 4 vCPUs, summing to 38 s.", "Its runs, timed or not, include those on the perfect crystal, and the semilocal search for the defect's structures."]}}